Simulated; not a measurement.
{"formula": "Ba4Ga4SnSe12", "space_group": "P-42_1c", "property": "surface energy and band edges", "of": {"face": "(1 1 0)", "termination": "Se, with Ga at 0.14 Å, Se at 0.29 Å and Se at 0.56 Å beneath it as cut"}, "method": {"name": "r²SCAN+rVV10 on a slab, with HSE06 for the band edges that are marked so", "program": "dft", "known_error": "In our tests on ten faces, ionisation energies were on average 0.4 eV off in HSE06 and 0.8 in r²SCAN, and up to 1.1 and 1.7 too low (MgO), and seven faces' affinities 0.3 and 0.4 eV off on average, and up to 0.9 and 1.2; the surface energy is untested."}, "notes": ["The band edges are the crystal's own, and leave out the face's states in the gap.", "The cut breaks 6.4 Ba–Se (3.28 to 3.31 Å) and 3.2 Ga–Se (2.43 Å) bonds per nm², besides 3.2 Ba–Se (4.19 Å) contacts, for the two new faces together.", "The slab is bare and stoichiometric. A learned potential (PET-OMat) chose its cut and starting positions, from which r²SCAN+rVV10 relaxed it, with its middle held. A reconstruction may have been missed.", "The remaining notes are on the crystal's structure and ground state.", "The gap in r²SCAN+rVV10 is typically 20 to 30% too narrow, by our tests.", "With spin–orbit coupling a gap in r²SCAN+rVV10 is usually too narrow, so it needn't be nearer the real one than the gap without."], "caution": "The crystal's structure or ground state is in some doubt; see the notes after the results.", "structure": {"cell": {"a": 13.663, "c": 6.487}, "sites": [["Ba", "8e", 0.0207, 0.3062, 0.4534], ["Ga", "8e", 0.1431, 0.7556, 0.9477], ["Sn", "2a", 0, 0, 0], ["Se", "8e", 0.0138, 0.6417, 0.9559], ["Se", "8e", 0.0919, 0.8947, 0.7422], ["Se", "8e", 0.1961, 0.794, 0.2924]], "relaxed_in": "r²SCAN+rVV10", "starting_structure": "a measured one from the Crystallography Open Database", "slab": {"atoms": 126, "thickness_A": 29.0, "surface_cell": {"a": 6.49, "b": 19.32, "gamma": 90.0}}}, "values": {"surface_energy_J_per_m2": 0.51, "ionisation_energy_eV": 5.72, "electron_affinity_eV": 3.79, "ionisation_energy_hse06_eV": 6.02, "electron_affinity_hse06_eV": 3.59, "gap_at_face_eV": 1.74, "filled_surface_states_above_valence_top_eV": 0.19, "tensile_surface_stress_averaged_over_directions_N_per_m": 0.3, "outer_atoms_move_out_from_slab_middle_A": {"Se": 0.17}}, "ground_state": {"method": "r²SCAN+rVV10", "program": "dft", "energy_above_hull_meV_per_atom": 0, "magnetic_order": "none"}, "notes_on_the_results": {"notes": ["The values leave out spin–orbit coupling, which takes the crystal's gap from 1.93 to 1.80 eV, and can move both band edges.", "The remaining notes are on the crystal's structure and ground state.", "The ground state's band edges weren't searched for again with spin–orbit coupling, so its gap with that may be too wide."]}, "run_times": {"this_property": ["The learned potential PET-OMat, first guess at the structure, which DFT may not use (42 atoms): 14 s on 4 vCPUs (AMD EPYC).", "The learned potential PET-OMat, screening and relaxations of candidate slabs, 4 runs: from 2.3 min (at most 128 atoms, 1 face) to 11 min (at most 128 atoms, 10 faces) on 16 vCPUs (AMD EPYC), summing to 22 min.", "r²SCAN+rVV10 relaxation in a fixed cell, 6 runs (cell with vacuum): from 66 s (42 atoms, 6 k-points, 7 steps) to 2.9 min (84 atoms, 6 k-points, 9 steps) on 16 vCPUs (AMD EPYC), summing to 11 min.", "r²SCAN+rVV10 single point, 11 runs: from 20 s (42 atoms, 16 k-points) to 3.3 min (126 atoms, 8 k-points, cell with vacuum) on 16 vCPUs, summing to 12 min.", "r²SCAN+rVV10 single point (42 atoms, 2 k-points, cell with vacuum): 42 s on 4 vCPUs (AMD EPYC).", "r²SCAN+rVV10 single point with band energies, 4 runs: from 21 s (42 atoms, 8 k-points, bands at 1 k-point) to 8.7 min (126 atoms, 8 k-points, bands at 10 k-points, cell with vacuum) on 16 vCPUs (AMD EPYC), summing to 20 min.", "HSE06 single point with band energies (42 atoms, 4 k-points, bands at 2 k-points): 77 s on 32 vCPUs (Intel Xeon).", "HSE06 single point, 3 runs (cell with vacuum): from 53 s (42 atoms, 2 k-points) to 4.1 min (84 atoms, 2 k-points) on 16 vCPUs (AMD EPYC), summing to 6.8 min.", "Together these used 20 vCPU-hours.", "These runs were for 3 cuts of its faces together."]}}